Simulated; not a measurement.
{"formula": "Cr3Rh13", "space_group": "Amm2", "property": "orbital make-up of the electronic states", "method": {"name": "r²SCAN, with Löwdin's projections of the states", "program": "our DFT code", "known_error": "In our tests on 61 crystals, our DFT code and VASP agreed within 0.05 eV on a centre and 1 point on a share nine times in ten, but another choice of orbitals often changes a share by 10 to 60% of itself, and typically moves a centre by 0.1 eV, or by 0.3 for an early metal's d and 0.7 for a metal's p."}, "notes": ["Our DFT code projects the states on free atoms' orbitals, made orthogonal by Löwdin's method, and our own script averages over energy, so counts and shares are approximate.", "A shell's centre is the mean energy of the middle 80% of its filled states, over all its element's atoms, and its marks are the means around their 10% and 90% points. Its count includes its share of the bonds, so a formally empty shell has one too.", "Energies are from the Fermi level, and states are counted down to −12 eV, or −17 for Cr 3d. A shell may have gaps between its marks, so its centre is a mean and needn't be a level. Weight in a distant band can pull a mark far out, and the centre too.", "Densities of states are of both spins, and are converged to about 5%, except beside narrow peaks and in dips. Those at the Fermi level are averaged over about 0.1 eV, so beside a steep edge they take in its tail.", "The rest of the states lies in shells that aren't named, such as most elements' outer s, or in no orbital, as between the atoms. Most metals' empty p shells aren't projected on, so their neighbours' counts and shares take in part of that weight.", "The remaining notes are on the crystal's structure and ground state.", "r²SCAN puts the magnetic metals Cr, Fe and Co too low in energy beside many of their compounds, so one that has been made can seem unstable, most of all where that element is among its competing phases.", "r²SCAN can give a metal moments that are too large, or that the real one lacks, and can choose the wrong order."], "structure": {"cell": {"a": 7.607, "b": 7.557, "c": 7.586}, "sites": [["Cr", "2a", 0, 0, 0], ["Cr", "4c", 0.2532, 0, 0.2586], ["Rh", "2a", 0, 0, 0.5059], ["Rh", "2b", 0.5, 0, 0.0078], ["Rh", "2b", 0.5, 0, 0.5041], ["Rh", "4c", 0.2482, 0, 0.7569], ["Rh", "4d", 0, 0.2464, 0.2544], ["Rh", "4e", 0.5, 0.2492, 0.2568], ["Rh", "8f", 0.2492, 0.2484, 0.0067]], "relaxed_in": "r²SCAN", "starting_structure": "a calculated one from the Alexandria database"}, "values": {"filled_shells": {"Cr 3d": {"electrons_per_atom": 4.9, "centre_eV": -2.16, "lower_mark_eV": -4.7, "upper_mark_eV": -0.5}, "Rh 4d": {"electrons_per_atom": 8.2, "centre_eV": -3.06, "lower_mark_eV": -5.3, "upper_mark_eV": -0.7}}, "states_at_the_fermi_level_per_eV_per_atom": 0.94, "mean_states_per_eV_per_atom_in_ranges_from_the_fermi_level": {"−1.5 to 0 eV": 1.31, "−0.3 to 0 eV": 1.03, "0 to 0.3 eV": 1.02, "0 to 1.5 eV": 0.9}, "shares_at_the_fermi_level_percent": {"Rh 4d": 80, "Cr 3d": 13, "the rest": 7}, "states_at_the_fermi_level_per_eV_per_atom_of_its_element": {"Cr 3d": 0.67, "Rh 4d": 0.93}}, "ground_state": {"method": "r²SCAN", "program": "our DFT code", "energy_above_hull_meV_per_atom": 23, "magnetic_order": "antiferromagnetic"}, "notes_on_the_results": {"notes": ["Within 1.5 eV of the Fermi level the density of states, per eV and atom and averaged over about 0.1 eV, is highest (1.53) at −1.30 eV. Within 1.5 eV of the Fermi level it is lowest (0.33) at +1.35 eV."]}, "run_times": {"this_property": ["Our DFT code, r²SCAN single point with density of states (32 atoms, 147 k-points, 720-point k-mesh for the density of states, spin-polarised): 18 min on 16 vCPUs (Intel Xeon)."]}}